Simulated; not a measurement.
{"formula": "Ce4CNH2", "space_group": "P2/m", "property": "plasma frequency and Fermi velocity", "method": {"name": "r²SCAN", "program": "The DFT code and BoltzTraP2 26.3.1", "known_error": "In our tests on 28 metals, its plasma frequencies missed the measured ones by 13% in the median and were mostly too high, most of all in the magnets Fe and FeSn, at 1.7 and 2.6 times the measured."}, "notes": ["BoltzTraP2 interpolated the bands from 556 irreducible k-points. The sums over the Fermi surface are at 300 K, without spin–orbit coupling. The plasma frequency is Drude's, unscreened. All electrons are taken to have one mean free path λ, which isn't calculated. Correlations that make electrons heavier are left out.", "These are the figures of the magnetic order that is given, and can change much with that order.", "Where Ce's 4f states lie at the Fermi level, their correlation can make the real velocity and plasma frequency far lower.", "The remaining notes are on the crystal's structure and ground state.", "r²SCAN leaves the 4f electron of trivalent Ce at the Fermi level, which can make an insulator a metal. A partly filled 4f shell has several states in r²SCAN, and a calculation can end in one that is up to 0.1 eV per atom above the lowest.", "r²SCAN can give a metal moments that are too large, or that the real one lacks, and can choose the wrong order."], "structure": {"cell": {"a": 6.23, "b": 3.605, "c": 6.465, "beta": 108.74}, "sites": [["Ce", "2m", 0.2591, 0, 0.769], ["Ce", "2n", 0.2469, 0.5, 0.2333], ["C", "1a", 0, 0, 0], ["N", "1e", 0.5, 0.5, 0], ["H", "1f", 0, 0.5, 0.5], ["H", "1g", 0.5, 0, 0.5]], "relaxed_in": "r²SCAN", "starting_structure": "a calculated one from the Alexandria database"}, "values": {"plasma_frequency_eV": 1.07, "rms_fermi_velocity_1e5_m_per_s": 0.88, "resistivity_times_mean_free_path_1e-16_ohm_m2": 43.8, "lowest_plasma_frequency_eV": 0.66, "highest_plasma_frequency_eV": 1.24, "resistivity_times_mean_free_path_along_best_axis_1e-16_ohm_m2": 34.7, "resistivity_times_mean_free_path_along_worst_axis_1e-16_ohm_m2": 86.3}, "ground_state": {"method": "r²SCAN", "program": "dft", "energy_above_hull_meV_per_atom": 13, "magnetic_order": "antiferromagnetic"}, "notes_on_the_results": {"notes": ["The plasma frequency is 1.24 eV along b, 1.22 along a and 0.66 normal to the ab plane, with a root mean square of 1.07. On their own k-mesh, these sums have 0.99 states per eV and atom at the Fermi level.", "The resistivity times λ is 34.7 × 10⁻¹⁶ Ω m² along b, 35.5 along a and 86.3 normal to the ab plane, with a harmonic mean of 43.8."]}, "run_times": {"this_property": ["r²SCAN single point with band energies, 5 runs (16 atoms, 384 k-points, spin-polarised): from 32 s (bands at 76 k-points) to 61 s (bands at 556 k-points) on 16 vCPUs (AMD EPYC), summing to 3.6 min.", "BoltzTraP2, band interpolation and Boltzmann transport, 3 runs (16 atoms): from 4 s (22 bands, 76 irreducible k-points) to 8 s (24 bands, 556 irreducible k-points) on 4 vCPUs (AMD EPYC), summing to 18 s.", "Together these used 60 vCPU-minutes."]}}